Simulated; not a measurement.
{"formula": "SmPd2Al3", "space_group": "P6/mmm", "property": "orbital make-up of the electronic states", "method": {"name": "r²SCAN, with Löwdin's projections of the states", "program": "our DFT code", "known_error": "In our tests on 61 crystals, our DFT code and VASP agreed within 0.05 eV on a centre and 1 point on a share nine times in ten, but another choice of orbitals often changes a share by 10 to 60% of itself, and typically moves a centre by 0.1 eV, or by 0.3 for an early metal's d and 0.7 for a metal's p."}, "notes": ["Our DFT code projects the states on free atoms' orbitals, made orthogonal by Löwdin's method, and our own script averages over energy, so counts and shares are approximate.", "A shell's centre is the mean energy of the middle 80% of its filled states, over all its element's atoms, and its marks are the means around their 10% and 90% points. Its count includes its share of the bonds, so a formally empty shell has one too.", "Energies are from the Fermi level, and states are counted down to −12 eV, or −17 for Sm 5d and Al 3p. A shell may have gaps between its marks, so its centre is a mean and needn't be a level. Weight in a distant band can pull a mark far out, and the centre too.", "Densities of states are of both spins, and are converged to about 5%, except beside narrow peaks and in dips. Those at the Fermi level are averaged over about 0.1 eV, so beside a steep edge they take in its tail.", "The rest of the states lies in shells that aren't named, such as most elements' outer s, or in no orbital, as between the atoms. Most metals' empty p shells aren't projected on, so their neighbours' counts and shares take in part of that weight.", "The d shell of Sm is wide enough to take in part of the neighbours' states, so its weight in the filled states and at the Fermi level can be too high.", "The remaining notes are on the crystal's structure and ground state.", "Sm is calculated as trivalent, with its 4f electrons held in the core, so their moment and levels are left out. Its PAW file is pslibrary's, regenerated with an added f projector that was set by agreement with VASP."], "structure": {"cell": {"a": 5.409, "c": 4.213}, "sites": [["Sm", "1a", 0, 0, 0], ["Pd", "2c", "1/3", "2/3", 0], ["Al", "3g", 0.5, 0, 0.5]], "relaxed_in": "r²SCAN", "starting_structure": "a measured one from the Crystallography Open Database"}, "values": {"filled_shells": {"Sm 5d": {"electrons_per_atom": 2.1, "centre_eV": -2.16, "lower_mark_eV": -5.7, "upper_mark_eV": -0.3}, "Pd 4d": {"electrons_per_atom": 9.3, "centre_eV": -3.68, "lower_mark_eV": -5.0, "upper_mark_eV": -2.1}, "Al 3p": {"electrons_per_atom": 2.3, "centre_eV": -3.21, "lower_mark_eV": -7.2, "upper_mark_eV": -0.5}}, "states_at_the_fermi_level_per_eV_per_atom": 0.4, "mean_states_per_eV_per_atom_in_ranges_from_the_fermi_level": {"−1.5 to 0 eV": 0.52, "−0.3 to 0 eV": 0.45, "0 to 0.3 eV": 0.36, "0 to 1.5 eV": 0.28}, "shares_at_the_fermi_level_percent": {"Al 3p": 48, "Sm 5d": 26, "Pd 4d": 18, "the rest": 9}, "states_at_the_fermi_level_per_eV_per_atom_of_its_element": {"Sm 5d": 0.61, "Pd 4d": 0.21, "Al 3p": 0.38}}, "ground_state": {"method": "r²SCAN", "program": "our DFT code", "energy_above_hull_meV_per_atom": 0, "magnetic_order_without_4f_moments": "none"}, "notes_on_the_results": {"notes": ["Within 1.5 eV of the Fermi level the density of states, per eV and atom and averaged over about 0.1 eV, is highest (0.68) at −0.50 eV. It stays above half of that from −1.58 to +0.23 eV, which reaches beyond those 1.5 eV. Within 1.5 eV of the Fermi level it is lowest (0.22) at +0.80 eV."]}, "run_times": {"this_property": ["Our DFT code, r²SCAN single point with density of states (6 atoms, 576 k-points, 3,136-point k-mesh for the density of states): 12 s on 4 vCPUs (AMD EPYC)."]}}